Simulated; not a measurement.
{"formula": "Mn5Fe2", "space_group": "C2/c", "property": "Bader charges", "method": {"name": "r²SCAN, with Bader's analysis of the density", "program": "our DFT code", "known_error": "In our tests on over 100 crystals, our DFT code's and VASP's mean charges of an element differed by 0.01 e in the median, and by about 0.3 e at most, in perchlorates, where our DFT code's match a calculation with all the electrons."}, "notes": ["Sites are numbered by element in the order of the structure's list, and are given only where an element's atoms differ by 0.05 e or more.", "A Bader charge is not an oxidation state: in a salt it's usually smaller, and in an alloy it also counts how the atoms share the space.", "Our own script averages the atoms' charges, and gives any maximum of the density on a bond between two like atoms of a non-metal or metalloid to those atoms.", "Electrons between the atoms, as in an electride, count as an atom's unless the density has a maximum there.", "The remaining notes are on the crystal's structure and ground state.", "r²SCAN puts the magnetic metals Cr, Fe and Co too low in energy beside many of their compounds, so one that has been made can seem unstable, most of all where that element is among its competing phases.", "r²SCAN can give a metal moments that are too large, or that the real one lacks, and can choose the wrong order.", "r²SCAN's large moments on Mn made several metals' volumes over 5% too large in our tests."], "values": {"mean_charges_e": {"Mn": 0.11, "Fe": -0.29}, "charges_of_unlike_sites_e": {"Mn1": 0.17, "Mn2": 0.11, "Mn3": 0.09}, "mean_basin_volumes_Å3": {"Mn": 13.2, "Fe": 13.6}}, "structure": {"cell": {"a": 11.567, "b": 4.813, "c": 6.697, "beta": 90.88}, "sites": [["Mn", "4e", 0, 0.1538, 0.25], ["Mn", "8f", 0.1365, 0.1423, 0.9617], ["Mn", "8f", 0.2176, 0.3596, 0.3258], ["Fe", "8f", 0.0666, 0.3702, 0.6091]], "relaxed_in": "r²SCAN", "starting_structure": "a calculated one from the Alexandria database"}, "ground_state": {"method": "r²SCAN", "program": "our DFT code", "energy_above_hull_meV_per_atom": 81, "magnetic_order": "antiferromagnetic"}, "run_times": {"this_property": ["Our DFT code, r²SCAN single point with Bader charges (28 atoms, 252 k-points, spin-polarised): 2.0 min on 16 vCPUs (AMD EPYC)."]}}